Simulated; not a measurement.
{"step": "SiH3OC(CH3)(CHC(CH3)(O))* → acac* + SiH3*", "abbreviations": {"acac": "acetylacetonate, C5H7O2"}, "face": "CoSi₂(111)", "about": "Part of a network of reactions for the thermal atomic layer deposition of CoSi2 on itself. The slab was cut from the crystal at rev-vdW-DF2's lattice (a = 5.349 Å), and is 10.7 Å thick, with its lowest 50% of atoms held and Si outermost. In rev-vdW-DF2 it had the lowest surface energy of 18 endings of 9 low-index faces that aren't polar, each in its smallest cell, at chemical potentials midway between those of the film's equilibria with its two neighbouring solids. In rev-vdW-DF2's tests of this slab with Cl, CO and an adatom, a finer k-mesh than the energies' moved an energy of adsorption by up to 0.02 eV (1.6%), a wider cell (where the site was the same) by 0.01 eV (1.2%), and more held layers by 0.09 eV (7.5%), where the percentages are of those energies' mean size.", "method": "Plane-wave PAW DFT in our DFT code. rev-vdW-DF2 made the structures and vibrations, from starts that learned potentials proposed, and r²SCAN+rVV10, optB88-vdW and RPBE are single points on those structures. optB88-vdW is close kin to rev-vdW-DF2, so their agreement shows little, and RPBE has no dispersion, so it binds large fragments too weakly. A star marks what is adsorbed. Each fragment is alone in its cell on a clean face, where a film that grows is crowded and rough. Energies are electronic, with no zero-point energy unless they say so. The slab is Co36Si72, with its lowest 54 atoms held, in a cell of 1.12 nm² by 30 Å, with a dipole correction. Its k-mesh is 2×2 shifted for structures and 3×3 shifted for energies, which are extrapolated from a Gaussian smearing of 0.2 eV. Each energy had a search for lower electronic states. rev-vdW-DF2's also tested for a magnet, and the other methods have spin only where it found one. Wavenumbers are with the slab held still, so by the reduced mass the stretch of a bond to one of its atoms is too low, by up to about half where that atom is much the lighter. Reactants and products are each at their lowest found, and apart, from runs that aren't among those timed here. For a metal complex that any cycle doses, a whole silane, H2, O2, O3 and N2O, that is only among the forms in which it lands from the gas. Free molecules and solids were relaxed in rev-vdW-DF2 too, in cells and meshes of their own, and each method has one cutoff for them and the slab. Atoms count as bonded within 1.22 times the sum of their covalent radii plus 0.1 Å, and hollows of different stacking aren't told apart.", "search": "The learned potential PET-MAD began 18 scans and 40 guesses with the bonds half made, and refined the lowest, which it also tried at 24 other places. Another learned potential climbed from 32 copies of the lowest tops. DFT tried 4 of the lowest paths, and a lower one may exist. Moves between sites and conformers are taken to be faster than the step. One calculator jumped between all these structures, which is the likely cause of any warning on its trajectory's energy.", "known_errors": ["Against 15 barriers of small molecules on Ru, Rh, Ir and NiAl, derived from measurements (three are those of functionals that match molecular beams, one of them RPBE), the mean absolute error was 0.41 eV (46% of the mean size) in rev-vdW-DF2, 0.50 (55%) in r²SCAN+rVV10, 0.35 (39%) in optB88-vdW and 0.16 (18%) in RPBE. On average rev-vdW-DF2 put the 7 from the gas 0.56 eV (77%) too low, the 5 splittings on the surface 0.29 eV (31%) too low and the 3 recombinations 0.28 eV (22%) too high. In rev-vdW-DF2, 29 differences between them of over 0.2 eV (0.87 on average) were 58% off, and 86% had the right sign. So rev-vdW-DF2 missed our pass mark (0.2 eV and 25%, with differences under 50% off and 85% right in sign). RPBE met it. Trends between faces are barely tested. No measured case had a halogen, a precursor or a large ligand, or was on Mo or a silicide.", "A random 162 steps were searched again on PET-MAD alone, about three times as hard and from another seed. In rev-vdW-DF2 its top was over 0.1 eV lower (about 14% of a typical barrier) in 24, and that much higher in 11. Only 10 of the lower ones were converged saddles that lead to the products, and those were at most 0.5 eV lower.", "As a test of the program alone, VASP made r²SCAN+rVV10 single points on the same structures for 1099 steps of smaller fragments without spin. Its barriers differed from our DFT code's by a mean 0.004 eV (0.6% of their mean size), and by at most 0.03."], "outcome": "The top is a saddle that was converged on DFT's forces, with a negative curvature along its mode. DFT relaxations from its two sides gave the structures before and after it. Those could stop at 0.05 eV/Å, so either may be a shelf and no true minimum.", "top_above_the_reactants_eV": {"rev-vdW-DF2": 0.69, "r²SCAN+rVV10": 0.86, "optB88-vdW": 0.72, "RPBE": 0.39, "range": "0.47 eV, 71% of their mean size (0.17 eV without RPBE)"}, "top_above_the_free_molecule_eV": {"rev-vdW-DF2": -0.44, "r²SCAN+rVV10": -0.55, "optB88-vdW": -0.53, "RPBE": 0.84, "range": "1.39 eV, 236% of their mean size (0.11 eV without RPBE)", "signs": "differ, but only by RPBE's"}, "reaction_energy_eV": {"rev-vdW-DF2": -0.55, "r²SCAN+rVV10": -0.63, "optB88-vdW": -0.44, "RPBE": -0.85, "range": "0.41 eV, 66% of their mean size (0.19 eV without RPBE)", "signs": "agree"}, "rates": {"about": "By transition-state theory, at kT/h over the highest in free energy of the top and the two sides, with no tunnelling, diffusion or count of equivalent paths. Where two fragments meet, a constant is per site, and is to be multiplied by both coverages. The adsorbate's atoms vibrate harmonically on a rigid slab, with imaginary modes and those under 50 cm⁻¹ raised to that, which understates the entropy of what is loosely bound.", "°C": [200, 300, 400], "forward": {"rev-vdW-DF2_zero_point_change_to_the_top_eV": -0.04, "rev-vdW-DF2_prefactor_over_the_top_at_300_°C_per_s": "4.9e+13", "log10_rate_constant_per_s": {"rev-vdW-DF2": [6.7, 7.9, 8.8], "r²SCAN+rVV10": [4.8, 6.4, 7.6], "optB88-vdW": [6.3, 7.7, 8.6], "RPBE": [9.8, 10.5, 11.1], "range": [5.0, 4.1, 3.5], "range_without_RPBE": [1.9, 1.5, 1.2]}}, "backward": {"rev-vdW-DF2_zero_point_change_to_the_top_eV": 0.02, "rev-vdW-DF2_prefactor_over_the_top_at_300_°C_per_s": "4.2e+12", "log10_rate_constant_per_s": {"rev-vdW-DF2": [-0.8, 1.5, 3.2], "r²SCAN+rVV10": [-3.5, -0.7, 1.3], "optB88-vdW": [0.1, 2.2, 3.8], "RPBE": [-0.8, 1.5, 3.2], "range": [3.6, 2.9, 2.5], "range_without_RPBE": [3.6, 2.9, 2.5]}}, "from_the_gas": {"about": "Of an ideal gas that is trapped at every collision, and then either leaves or takes this step, on 15 sites a nm².", "collisions_per_site_and_s_at_10_Pa": [7100.0, 6400.0, 5900.0], "log10_chance_per_collision": {"rev-vdW-DF2": [-0.6, -1.3, -1.7], "r²SCAN+rVV10": [-0.1, -0.5, -1.0], "optB88-vdW": [-0.1, -0.6, -1.1], "RPBE": [-14.2, -12.5, -11.3], "range": [14.1, 12.0, 10.3], "range_without_RPBE": [0.5, 0.8, 0.7]}}}, "in_rev-vdW-DF2": {"apart": {"SiH3OC(CH3)(CHC(CH3)(O))*": "O to 1 Si; C to 1 Si", "acac*": "O to 1 Si (×2)", "SiH3*": "Si to 1 Co and 3 Si"}, "along_the_path": {"before": {"eV_against_the_top_on_the_structures_mesh": -0.53, "parting_O14–Si15_Å": 1.7, "bonded": "O to 1 Si"}, "top": {"eV_against_the_top_on_the_structures_mesh": 0.0, "parting_O14–Si15_Å": 2.21, "bonded": "O to 1 Si; Si to 1 Si"}, "after": {"eV_against_the_top_on_the_structures_mesh": -0.29, "parting_O14–Si15_Å": 4.02, "bonded": "O to 1 Si; Si to 1 Si"}}, "at_the_top": {"bonds_to_the_slab_Å": {"O6–Si(s)": [1.74], "Si15–Si(s)": [2.54]}, "own_bonds_Å": {"C1–C5": 1.49, "C5–O6": 1.34, "C5–C7": 1.38, "C7–C9": 1.44, "C9–C10": 1.51, "C9–O14": 1.27, "O14–Si15": 2.21, "Si15–H16": 1.49, "Si15–H17": 1.49, "Si15–H18": 1.49}, "bader_charge_e": -0.46, "bader_charges_e": {"C1": 0.02, "C5": 0.61, "O6": -1.34, "C7": -0.06, "C9": 0.84, "C10": -0.0, "O14": -1.19, "Si15": 2.31}, "work_function_eV": {"clean": 5.15, "with_it": 4.65}, "largest_move_of_a_slab_atom_Å": 0.11, "wavenumbers_cm-1": "192i 42 54 67 74 82 96 111 134 156 180 195 227 306 310 367 424 496 549 586 606 623 724 769 828 838 842 909 956 981 997 999 1005 1148 1265 1325 1333 1354 1395 1406 1411 1425 1484 1556 2068 2162 2173 2908 2925 2985 3002 3049 3057 3075", "structure_Å": "C1 0.00 0.00 3.38; H2 0.46 0.57 4.19; H3 0.79 -0.34 2.69; H4 -0.49 -0.91 3.76; C5 -1.00 0.80 2.62; O6 -1.76 0.06 1.81; C7 -1.21 2.16 2.73; H8 -2.11 2.55 2.25; C9 -0.40 3.10 3.45; C10 -0.97 4.47 3.69; H11 -0.49 5.18 2.99; H12 -2.06 4.53 3.53; H13 -0.71 4.80 4.70; O14 0.79 2.88 3.82; Si15 2.41 3.09 2.33; H16 3.40 2.41 3.21; H17 2.24 4.53 2.65; H18 1.46 2.20 1.62; Si(s) -2.05 0.14 0.10; Si(s) 3.57 3.39 0.08"}}, "notes": ["SiH3OC(CH3)(CHC(CH3)(O))* is taken as it lands from the gas, with no full bond from its Si to the slab. A form with one may be much lower, and may be the one in which it lands on another face.", "In RPBE the reactant lies above the free molecule at this structure, so that method's rates here mean little."], "run_times": ["a search for a fragment's poses with the learned potential PET-MAD (126 atoms): 1,654 s on 16 vCPUs (AMD EPYC).", "a search for a step's saddles with the learned potential PET-MAD (126 atoms): 2,328 s on 16 vCPUs (AMD EPYC).", "rev-vdW-DF2 search for a saddle and its ends in our DFT code, with the learned potential PET-MAD choosing the steps, 2 runs (126 atoms): 787 to 1,410 s each on 16 vCPUs (AMD EPYC).", "rev-vdW-DF2 relaxation of a slab in our DFT code (108 atoms): 32 s on 16 vCPUs (AMD EPYC).", "rev-vdW-DF2 single point on a slab in our DFT code, with a search for lower electronic states, 3 runs (108 to 126 atoms): 27 to 533 s each on 16 vCPUs (AMD EPYC).", "r²SCAN+rVV10 single point on a slab in our DFT code, with a search for lower electronic states, 2 runs (108 to 126 atoms): 159 to 333 s each on 16 vCPUs (AMD EPYC).", "optB88-vdW single point on a slab in our DFT code, with a search for lower electronic states, 2 runs (108 to 126 atoms): 43 to 100 s each on 16 vCPUs (AMD EPYC).", "RPBE single point on a slab in our DFT code, with a search for lower electronic states, 2 runs (108 to 126 atoms): 38 to 135 s each on 16 vCPUs (AMD EPYC).", "searches for saddles and their ends with a learned potential, and not DFT (126 atoms): 10 s on one shared H100.", "rev-vdW-DF2 force constants of an adsorbate by finite differences in our DFT code, 3 runs (126 atoms): 853 to 1,097 s each on 16 vCPUs (AMD EPYC)."]}